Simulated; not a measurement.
{"step": "Al(N(CH3)2)2Br* → Al(N(CH3)2)Br* + N(CH3)2*", "face": "Al₃Ti(110)", "about": "Part of a network of reactions for the thermal atomic layer deposition of Al3Ti on itself. The slab was cut from the crystal at rev-vdW-DF2's lattice (a = 3.833, c = 8.610 Å), and is 8.1 Å thick, with its lowest 57% of atoms held and Al outermost. In rev-vdW-DF2 it had the lowest surface energy of 23 endings of 9 low-index faces that aren't polar, each in its smallest cell, at chemical potentials midway between those of the film's equilibria with its two neighbouring solids. In rev-vdW-DF2's tests of this slab with Cl, CO and an adatom, a finer k-mesh than the energies' moved an energy of adsorption by up to 0.03 eV (1.9%), a wider cell (where the site was the same) by 0.007 eV (0.5%), and more held layers by 0.07 eV (4.5%), where the percentages are of those energies' mean size.", "method": "Plane-wave PAW DFT in our DFT code. rev-vdW-DF2 made the structures and vibrations, from starts that learned potentials proposed, and r²SCAN+rVV10, optB88-vdW and RPBE are single points on those structures. optB88-vdW is close kin to rev-vdW-DF2, so their agreement shows little, and RPBE has no dispersion, so it binds large fragments too weakly. A star marks what is adsorbed. Each fragment is alone in its cell on a clean face, where a film that grows is crowded and rough. Energies are electronic, with no zero-point energy unless they say so. The slab is Al66Ti18, with its lowest 48 atoms held, in a cell of 1.40 nm² by 25 Å, with a dipole correction. Its k-mesh is 2×2 shifted for structures and 3×3 shifted for energies, which are extrapolated from a Gaussian smearing of 0.2 eV. Each energy had a search for lower electronic states. rev-vdW-DF2's also tested for a magnet, and the other methods have spin only where it found one. Wavenumbers are with the slab held still, so by the reduced mass the stretch of a bond to one of its atoms is too low, by up to about half where that atom is much the lighter. Reactants and products are each at their lowest found, and apart, from runs that aren't among those timed here. Free molecules and solids were relaxed in rev-vdW-DF2 too, in cells and meshes of their own, and each method has one cutoff for them and the slab. Atoms count as bonded within 1.22 times the sum of their covalent radii plus 0.1 Å, and hollows of different stacking aren't told apart.", "search": "The learned potential PET-MAD began 18 scans and 40 guesses with the bonds half made, and refined the lowest, which it also tried at 24 other places. Another learned potential climbed from 32 copies of the lowest tops. DFT tried 4 of the lowest paths, and a lower one may exist. Moves between sites and conformers are taken to be faster than the step. One calculator jumped between all these structures, which is the likely cause of any warning on its trajectory's energy.", "known_errors": ["Against 15 barriers of small molecules on Ru, Rh, Ir and NiAl, derived from measurements (three are those of functionals that match molecular beams, one of them RPBE), the mean absolute error was 0.41 eV (46% of the mean size) in rev-vdW-DF2, 0.50 (55%) in r²SCAN+rVV10, 0.35 (39%) in optB88-vdW and 0.16 (18%) in RPBE. On average rev-vdW-DF2 put the 7 from the gas 0.56 eV (77%) too low, the 5 splittings on the surface 0.29 eV (31%) too low and the 3 recombinations 0.28 eV (22%) too high. In rev-vdW-DF2, 29 differences between them of over 0.2 eV (0.87 on average) were 58% off, and 86% had the right sign. So rev-vdW-DF2 missed our pass mark (0.2 eV and 25%, with differences under 50% off and 85% right in sign). RPBE met it. Trends between faces are barely tested. No measured case had a halogen, a precursor or a large ligand, or was on Mo or a silicide.", "In all 26 whole reactions that were checked against tabulated enthalpies (of metal halides, carbonyls and RuO₄), all four methods put the way from the gaseous precursor to the film too far uphill, by a mean 1.6 to 1.9 eV a molecule (47% to 57% of the mean size). Their spread doesn't show this error, and how it's shared among the steps is unknown.", "A random 162 steps were searched again on PET-MAD alone, about three times as hard and from another seed. In rev-vdW-DF2 its top was over 0.1 eV lower (about 14% of a typical barrier) in 24, and that much higher in 11. Only 10 of the lower ones were converged saddles that lead to the products, and those were at most 0.5 eV lower.", "As a test of the program alone, VASP made r²SCAN+rVV10 single points on the same structures for 1099 steps of smaller fragments without spin. Its barriers differed from our DFT code's by a mean 0.004 eV (0.6% of their mean size), and by at most 0.03."], "outcome": "The top is a saddle that was converged on DFT's forces, with a negative curvature along its mode. DFT relaxations from its two sides gave the structures before and after it. Those could stop at 0.05 eV/Å, so either may be a shelf and no true minimum.", "top_above_the_reactants_eV": {"rev-vdW-DF2": 0.84, "r²SCAN+rVV10": 0.91, "optB88-vdW": 0.86, "RPBE": 0.83, "range": "0.08 eV, 9% of their mean size (0.07 eV without RPBE)"}, "top_above_the_free_molecule_eV": {"rev-vdW-DF2": -2.02, "r²SCAN+rVV10": -2.12, "optB88-vdW": -2.03, "RPBE": -0.48, "range": "1.64 eV, 99% of their mean size (0.10 eV without RPBE)", "signs": "agree"}, "reaction_energy_eV": {"rev-vdW-DF2": 0.01, "r²SCAN+rVV10": 0.02, "optB88-vdW": 0.04, "RPBE": -0.16, "range": "0.20 eV, of values near zero (0.03 eV without RPBE)", "signs": "differ, but only by RPBE's"}, "rates": {"about": "By transition-state theory, at kT/h over the highest in free energy of the top and the two sides, with no tunnelling, diffusion or count of equivalent paths. Where two fragments meet, a constant is per site, and is to be multiplied by both coverages. The adsorbate's atoms vibrate harmonically on a rigid slab, with imaginary modes and those under 50 cm⁻¹ raised to that, which understates the entropy of what is loosely bound.", "°C": [200, 300, 400], "forward": {"rev-vdW-DF2_zero_point_change_to_the_top_eV": -0.04, "rev-vdW-DF2_prefactor_over_the_top_at_300_°C_per_s": "1.2e+13", "log10_rate_constant_per_s": {"rev-vdW-DF2": [4.5, 6.0, 7.1], "r²SCAN+rVV10": [3.8, 5.5, 6.6], "optB88-vdW": [4.4, 5.9, 7.0], "RPBE": [4.6, 6.1, 7.2], "range": [0.8, 0.6, 0.6], "range_without_RPBE": [0.7, 0.5, 0.5]}}, "backward": {"rev-vdW-DF2_zero_point_change_to_the_top_eV": -0.02, "rev-vdW-DF2_prefactor_over_the_top_at_300_°C_per_s": "3.0e+12", "log10_rate_constant_per_s": {"rev-vdW-DF2": [3.7, 5.3, 6.3], "r²SCAN+rVV10": [3.1, 4.8, 5.9], "optB88-vdW": [3.9, 5.4, 6.5], "RPBE": [2.0, 3.9, 5.1], "range": [1.9, 1.5, 1.4], "range_without_RPBE": [0.8, 0.6, 0.6]}}, "from_the_gas": {"about": "Of an ideal gas that is trapped at every collision, and then either leaves or takes this step, on 15 sites a nm².", "collisions_per_site_and_s_at_10_Pa": [5800.0, 5300.0, 4800.0], "log10_chance_per_collision": {"rev-vdW-DF2": [0.0, 0.0, 0.0], "r²SCAN+rVV10": [0.0, 0.0, 0.0], "optB88-vdW": [0.0, 0.0, 0.0], "RPBE": [-2.0, -2.8, -3.3], "range": [2.0, 2.8, 3.3], "range_without_RPBE": [0.0, 0.0, 0.0]}}}, "in_rev-vdW-DF2": {"apart": {"Al(N(CH3)2)2Br*": "Al to 4 Al and 1 Ti; N to 1 Al (×2)", "Al(N(CH3)2)Br*": "Al to 4 Al and 1 Ti; N to 1 Al", "N(CH3)2*": "N to 2 Al"}, "along_the_path": {"before": {"eV_against_the_top_on_the_structures_mesh": -0.52, "parting_Al1–N7_Å": 1.98, "bonded": "Al to 2 Al and 1 Ti; N to 1 Al (×2)"}, "top": {"eV_against_the_top_on_the_structures_mesh": 0.0, "parting_Al1–N7_Å": 2.85, "bonded": "Al to 4 Al and 1 Ti; N to 1 Al (×2)"}, "after": {"eV_against_the_top_on_the_structures_mesh": -0.68, "parting_Al1–N7_Å": 3.8, "bonded": "Al to 4 Al and 1 Ti; N to 2 Al; N to 1 Al"}}, "at_the_top": {"bonds_to_the_slab_Å": {"Al1–Ti(s)": [2.68], "Al1–Al(s)": [2.73, 2.79, 3.0, 3.15], "N7–Al(s)": [1.92], "N16–Al(s)": [2.03]}, "own_bonds_Å": {"Al1–Br2": 2.36, "C3–N7": 1.46, "N7–C8": 1.46, "Al1–N16": 1.97, "C12–N16": 1.48, "N16–C17": 1.48}, "bader_charge_e": -1.41, "bader_charges_e": {"Al1": 1.06, "Br2": -0.77, "C3": 0.32, "N7": -1.38, "C8": 0.31, "C12": 0.28, "N16": -1.51, "C17": 0.3}, "work_function_eV": {"clean": 4.3, "with_it": 4.12}, "d_band_centre_of_the_bonded_atoms_when_clean_eV": 1.23, "largest_move_of_a_slab_atom_Å": 0.19, "wavenumbers_cm-1": "159i 35 39 69 91 115 133 141 165 176 193 202 219 244 258 269 280 284 327 348 377 451 478 506 891 910 1020 1030 1068 1070 1094 1111 1112 1133 1205 1209 1383 1385 1403 1407 1410 1412 1423 1432 1435 1441 1448 1457 2831 2855 2872 2903 2908 2917 2945 2955 2978 2981 2983 3054", "structure_Å": "Al1 0.00 0.00 1.43; Br2 -0.28 1.45 3.27; C3 -2.41 -2.94 2.74; H4 -2.01 -2.82 3.76; H5 -1.91 -3.81 2.27; H6 -3.48 -3.19 2.83; N7 -2.22 -1.73 1.94; C8 -2.99 -0.64 2.54; H9 -2.91 0.28 1.94; H10 -4.07 -0.90 2.60; H11 -2.64 -0.41 3.56; C12 2.50 -0.71 2.60; H13 3.33 -1.44 2.66; H14 2.82 0.12 1.96; H15 2.31 -0.32 3.62; N16 1.28 -1.35 2.07; C17 0.88 -2.42 3.00; H18 0.08 -3.03 2.57; H19 0.54 -2.00 3.97; H20 1.74 -3.09 3.19; Ti(s) -0.15 0.18 -1.24; Al(s) 1.23 2.32 -0.02; Al(s) -1.58 -1.90 0.15; Al(s) -1.53 2.33 -0.03; Al(s) 1.33 -2.00 0.15"}}, "notes": ["No barrier was sought between the gas and its adsorbed state."], "run_times": ["a search for a fragment's poses with the learned potential PET-MAD (104 atoms): 744 s on 16 vCPUs (AMD EPYC).", "a search for a step's saddles with the learned potential PET-MAD (104 atoms): 634 s on 16 vCPUs (AMD EPYC).", "rev-vdW-DF2 search for a saddle and its ends in our DFT code, with the learned potential PET-MAD choosing the steps, 2 runs (104 atoms): 573 to 835 s each on 16 vCPUs (AMD EPYC, Intel Xeon).", "rev-vdW-DF2 relaxation of a slab in our DFT code (84 atoms): 22 s on 16 vCPUs (AMD EPYC).", "rev-vdW-DF2 single point on a slab in our DFT code, with a search for lower electronic states, 3 runs (84 to 104 atoms): 16 to 242 s each on 16 vCPUs (AMD EPYC).", "r²SCAN+rVV10 single point on a slab in our DFT code, with a search for lower electronic states, 2 runs (84 to 104 atoms): 87 to 119 s each on 16 vCPUs (AMD EPYC).", "optB88-vdW single point on a slab in our DFT code, with a search for lower electronic states, 2 runs (84 to 104 atoms): 23 to 39 s each on 16 vCPUs (AMD EPYC).", "RPBE single point on a slab in our DFT code, with a search for lower electronic states, 2 runs (84 to 104 atoms): 21 to 28 s each on 16 vCPUs (AMD EPYC).", "searches for saddles and their ends with a learned potential, and not DFT (104 atoms): 25 s on one shared H100.", "rev-vdW-DF2 force constants of an adsorbate by finite differences in our DFT code, 4 runs (104 atoms): 408 to 1,635 s each on 16 vCPUs (AMD EPYC, Intel Xeon)."]}